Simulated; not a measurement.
{"formula": "C10H11N3OS", "space_group": "P-1", "property": "relaxed structure and formation energy", "method": {"name": "r²SCAN+rVV10", "program": "dft", "known_error": "On molecular and organic crystals with hydrogen in our tests, none with a Hubbard U, it put 14 formation energies 0.1 eV per atom below their measured enthalpies, and made volumes 5% too small, on average. Its competing phases and elements may have used any of our builds. Put on one zero, their energies agreed within 0.13 meV per atom in nine of ten, but about one magnetic run in fifty ended in another state."}, "notes": ["The hull is built from a list of measured and predicted phases of these elements, in the same method. Most of those were relaxed by a learned potential and then loosely by DFT, which in a few left the potential's cell as it was.", "The formation energy leaves out zero-point energy, which matters with so much hydrogen.", "The cohesive energy is relative to free atoms, and not to free molecules.", "An organic compound can lie far above the hull and still keep, since its bonds change only over high barriers.", "The groups are judged by their atoms' distances, and leave out bonds to metals.", "A label such as C1 counts that element's sites, in the structure's order.", "The formation energy is relative to graphite, H₂ molecules, O₂ molecules, N₂ molecules and orthorhombic S₈.", "Our list of phases has no other structure of this formula, so none was compared.", "In a crystal of molecules, the gap in r²SCAN+rVV10 was typically 35 to 45% narrower than by G₀W₀ in our tests."], "structure": {"cell": {"a": 7.638, "b": 8.76, "c": 9.221, "alpha": 114.67, "beta": 110.93, "gamma": 94.53}, "sites": [["C", "2i", 0.0663, 0.4167, 0.323], ["C", "2i", 0.0817, 0.2912, 0.8905], ["C", "2i", 0.0967, 0.8606, 0.8382], ["C", "2i", 0.1547, 0.0504, 0.9096], ["C", "2i", 0.2276, 0.2108, 0.5611], ["C", "2i", 0.2589, 0.4, 0.0314], ["C", "2i", 0.2467, 0.2198, 0.406], ["C", "2i", 0.3347, 0.1487, 0.0536], ["C", "2i", 0.3871, 0.327, 0.1147], ["C", "2i", 0.3873, 0.1395, 0.6447], ["H", "2i", 0.0226, 0.6577, 0.1791], ["H", "2i", 0.0846, 0.1269, 0.5147], ["H", "2i", 0.2342, 0.3405, 0.6569], ["H", "2i", 0.2629, 0.0972, 0.3194], ["H", "2i", 0.2947, 0.5383, 0.0736], ["H", "2i", 0.3708, 0.3263, 0.4518], ["H", "2i", 0.3614, 0.0013, 0.5557], ["H", "2i", 0.4308, 0.0865, 0.1142], ["H", "2i", 0.3937, 0.1533, 0.7697], ["H", "2i", 0.4696, 0.7922, 0.3291], ["H", "2i", 0.5261, 0.4063, 0.2261], ["O", "2i", 0.1087, 0.6036, 0.8006], ["N", "2i", 0.0298, 0.1196, 0.8294], ["N", "2i", 0.0768, 0.254, 0.2984], ["N", "2i", 0.2124, 0.7808, 0.9026], ["S", "2i", 0.2258, 0.6077, 0.4666]], "relaxed_in": "r²SCAN+rVV10", "before_relaxation": {"source": "a measured one from the Crystallography Open Database", "space_group": "P-1", "cell": {"a": 7.728, "b": 8.826, "c": 9.37, "alpha": 112.89, "beta": 112.03, "gamma": 94.84}, "sites": [["C", "2i", 0.0692, 0.4218, 0.3291], ["C", "2i", 0.0721, 0.277, 0.8843], ["C", "2i", 0.0907, 0.8504, 0.8308], ["C", "2i", 0.1464, 0.0378, 0.9025], ["C", "2i", 0.2343, 0.2146, 0.5655], ["C", "2i", 0.2458, 0.3823, 0.0266], ["C", "2i", 0.2529, 0.2273, 0.4147], ["C", "2i", 0.3236, 0.1339, 0.0474], ["C", "2i", 0.3728, 0.3089, 0.1091], ["C", "2i", 0.3965, 0.1478, 0.6534], ["H", "2i", 0.012, 0.678, 0.17], ["H", "2i", 0.113, 0.139, 0.525], ["H", "2i", 0.239, 0.326, 0.65], ["H", "2i", 0.274, 0.121, 0.34], ["H", "2i", 0.276, 0.502, 0.062], ["H", "2i", 0.365, 0.321, 0.456], ["H", "2i", 0.385, 0.042, 0.586], ["H", "2i", 0.399, 0.077, 0.1], ["H", "2i", 0.408, 0.156, 0.767], ["H", "2i", 0.486, 0.792, 0.319], ["H", "2i", 0.488, 0.375, 0.204], ["O", "2i", 0.1044, 0.5963, 0.7946], ["N", "2i", 0.021, 0.1074, 0.8213], ["N", "2i", 0.0816, 0.262, 0.3069], ["N", "2i", 0.2066, 0.7721, 0.8968], ["S", "2i", 0.2245, 0.6079, 0.4688]]}}, "values": {"formation_energy_eV_per_atom": -0.051, "energy_above_hull_meV_per_atom": 263, "cohesive_energy_eV_per_atom": 4.79, "band_gap_eV": 2.86, "gap_is_direct": false, "least_direct_gap_eV": 2.89, "density_g_per_cm3": 1.46, "volume_Å3_per_atom": 9.7, "magnetic_order": "none", "covalent_groups_of_non_metals_per_formula_unit": {"C10H11N3OS": 1}, "dimensions_of_bonding": 0, "is_polar": false, "nearest_neighbours_Å": {"C–H": 1.08, "C–N": 1.3, "C–O": 1.35, "C–S": 1.65}, "neighbours": {"C1": "1 O at 1.35 Å, 1 N at 1.36 Å (O–C–N 106°) and 1 S at 1.65 Å", "C2": "1 H at 1.09 Å, 1 N at 1.33 Å and 1 C at 1.39 Å (N–C–C 123°)", "C3": "2 N at 1.30 and 1.38 Å and 1 C at 1.47 Å", "C4": "1 N at 1.34 Å and 2 C at 1.40 and 1.47 Å", "C5": "2 H at 1.09 Å (107° apart) and 2 C at 1.52 Å (C–C–C 110°)", "C6, C8 and C9": "1 H at 1.08 Å and 2 C at 1.39 to 1.40 Å (C–C–C 118 to 119°)", "C7": "2 H at 1.09 Å (110° apart), 1 N at 1.47 Å and 1 C at 1.52 Å (N–C–C 113°)", "C10": "3 H at 1.09 Å and 1 C at 1.52 Å", "H1, H2, H3, H4, H5, H6, H7, H8, H9, H10 and H11": "1 C at 1.08 to 1.09 Å", "O": "1 C at 1.35 Å and 1 N at 1.41 Å (C–O–N 110°)", "N1": "2 C at 1.33 and 1.34 Å (118° apart)", "N2": "3 C (1 at 1.36, 1 at 1.38 and 1 at 1.47 Å)", "N3": "1 C at 1.30 Å and 1 O at 1.41 Å (C–N–O 105°)", "S": "1 C at 1.65 Å"}, "lowest_mixture_of_other_formulas": [{"formula": "(NH4)2S", "space_group": "Fm-3m", "share_of_atoms": 0.423, "formation_energy_eV_per_atom": -0.377, "structure_is_from": "OQMD"}, {"formula": "C", "share_of_atoms": 0.365}, {"formula": "NH4CH2O2N", "space_group": "Ibam", "share_of_atoms": 0.211, "formation_energy_eV_per_atom": -0.731, "structure_is_from": "the Materials Project"}], "energy_above_that_mixture_meV_per_atom": 263}, "measured": ["Measured at 100 K: a = 7.728 Å, b = 8.826 Å, c = 9.370 Å, α = 112.89°, β = 112.03° and γ = 94.84° (Billodeaux et al., Acta Crystallographica C, 1999; COD 2008450). The relaxed volume is 4.0% smaller. In the measured cell, the relaxed fractional coordinates put every atom but H within 0.17 Å of its measured place, and every H within 0.34 Å. A measured place of H is often rough, above all where it was found with X-rays, which hardly see H and put it too near the atom that it is bonded to."], "notes_on_the_results": {"notes": ["DFT reaches this structure both by itself and after a learned potential has taken the relaxation's first steps. No distortion of lower symmetry was looked for, except any that an order of spins or orbitals brings, so the crystal may be unstable against one.", "The strongest bonds, judged by their lengths, form separate C₁₀H₁₁ON₃S groups, and the shortest contact between those is H–H at 2.28 Å. Between atoms other than H it is C–O at 3.19 Å.", "No moments survive from a start with parallel spins.", "The band gap is indirect, from the zone-boundary point k = (0.5, 0, −0.5) to the zone-boundary point k = (0, 0, 0.5). The least direct gap lies at the zone-boundary point k = (0, 0.5, 0). Here k is in the reciprocal axes of the conventional cell."]}, "run_times": {"relaxation_and_ground_state": ["The learned potential PET-MAD, first guess at the structure, which DFT may not use (52 atoms): 28 s on 4 vCPUs (Intel Xeon).", "r²SCAN+rVV10 single point, 2 runs (52 atoms, 3×3×3 k-mesh, spin-polarised): 13 to 15 s each on 16 vCPUs (AMD EPYC).", "r²SCAN+rVV10 relaxation, 4 runs (52 atoms): from 14 s (3×3×3 k-mesh, 2 steps) to 34 s (3×3×3 k-mesh, 15 steps) on 16 vCPUs (AMD EPYC), summing to 87 s.", "r²SCAN+rVV10 single point with band energies, 2 runs (52 atoms, 3×3×3 k-mesh): 15 s (bands at 52 k-points) and 23 s (bands at 107 k-points) on 16 vCPUs (AMD EPYC).", "Together these used 43 vCPU-minutes."]}}